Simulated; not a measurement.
{"material": "amorphous Zn₀.₆Zr₀.₄O₀.₈₅N₀.₃₇ on InGaAs₂", "family": "amorphous insulators on silicon, germanium and other cubic channels", "design": {"channel": "InGaAs2", "host": "Zn", "guest": "Zr", "share": 0.4, "nitrogen": 0.3}, "what": "one periodic stack of amorphous Zn₀.₆Zr₀.₄O₀.₈₅N₀.₃₇ and InGaAs₂(001), with two interfaces", "formula": "Ga24In24Zn45Zr30As40N30O72", "method": "A stack is periodic, with two abrupt interfaces on InGaAs₂(001), and has no native oxide, interlayer, hydrogen or fixed charge. Both of the channel's faces end in Ga and In. The insulator has just enough extra anions to take the electrons of the faces' cut bonds. The channel is an unstrained, ordered cell of eight atoms, and not a random alloy. The insulator was melted and quenched between the faces by the learned potential PET-MAD, with every mass set to 25 u, under restraints that keep the channel whole, its back bonds free of anions, the anions apart and the film unpolarised. Then r²SCAN relaxed it for up to about eight steps at one k-point, with the channel's inner planes held, and lined up the two sides by the potentials at their atoms. The insulator's edges are medians over 6 cells of the glass alone, which PET-MAD quenched and r²SCAN relaxed. They are from PBE0 with 1/ε∞ of exact exchange, in one snapshot of PET-MAD's zero-point and 300 K vibrations. The channel's edges are HSE06's at r²SCAN's lattice, with the valence edge raised as spin–orbit coupling raises r²SCAN's. The code is our DFT code, but for the channel's lattice and spin–orbit shift and the glass's ε∞, which are VASP's.", "check_against_measurements": {"summary": "This method failed its check, against internal photoemission from one group on 12 channels and photoemission from seven groups on silicon. Between channels, a change in the insulator's conduction edge over the channel's valence edge was 0.68 eV off (root mean square), where 0.5 was allowed and predicting no change gives 0.70. A change of insulator was 0.69 eV off for electrons, against 0.64, and 0.87 for holes, against 0.92. Without silica, both were about twice as far off as predicting no change. Against internal photoemission, the conduction edges of insulators other than silica lay 0.5 eV too low on silicon, on average, and 0.5 eV too high on germanium. Barriers for holes were 0.7 eV too high on average, and Al₂O₃'s and HfO₂'s on silicon 0.9 to 2.3 eV too high. Nine of the alloy channels weren't compared, SiGe among them. The channel's gap, which the barrier for electrons subtracts, is unchecked, as are the density, the permittivity and the bonds.", "properties": {}}, "caveats": ["The potential feels no long-range field, and it sets where the ions near the interface end up, and so the interface's dipole. Melting eight pairs again in r²SCAN moved their mean barriers by up to 0.7 eV, and the standard errors leave that out.", "A stack has a gap if r²SCAN gives it over 0.3 eV at its one k-point. The others are averaged in, and the mean is unsound if they are the majority.", "By our own rule, a cell is partly crystallised if its cations' strongest Bragg peak is over half a perfect crystal's. Glassy ones have 0.15 to 0.4 of it, and some lie between.", "The hybrid's gaps of these glasses can miss those of real films by about 2 eV either way. Silica's is 9.9 eV against a measured 8.9 (Afanas'ev and Stesmans, 2000)."], "this_stack": {"electron_barrier_ev": 1.687, "hole_barrier_ev": 1.156, "r2scan_gap_at_one_k_point_ev": 1.526}, "mean_of_all_stacks": {"electron_barrier_ev": 1.586, "hole_barrier_ev": 1.257, "percent_with_a_gap": 100.0}, "partly_crystallised": false, "strongest_bragg_peak_of_the_cations": 0.145, "mean_atom_of_the_channel_faces": {"bonds_to_insulator_anions": 2.062, "bonds_to_insulator_cations": 0.438, "bonds_along_the_face": 0.0, "share_with_under_four_bonds": 0.0}, "largest_force_left_ev_angstrom": 0.135, "quench_ps": 14.7, "structure_from_learned_potential": {"lattice_angstrom": [[11.782, 0.0, 0.0], [0.0, 11.782, 0.0], [0.0, 0.0, 33.63]], "sites_fractional": [["Ga", 0.9741, 0.9679, 0.4343], ["In", 0.2683, 0.2976, 0.4437], ["Ga", 0.975, 0.4989, 0.4301], ["In", 0.2566, 0.7609, 0.4317], ["Ga", 0.4708, 0.9842, 0.4389], ["In", 0.8007, 0.2355, 0.4496], ["Ga", 0.5069, 0.4739, 0.4389], ["In", 0.7362, 0.7695, 0.4463], ["As", 0.1121, 0.3769, 0.3934], ["As", 0.3724, 0.1344, 0.4], ["As", 0.1077, 0.867, 0.3908], ["As", 0.3977, 0.6213, 0.396], ["As", 0.628, 0.3512, 0.3985], ["As", 0.8891, 0.1184, 0.3939], ["As", 0.6078, 0.8799, 0.3954], ["As", 0.8615, 0.637, 0.3958], ["Ga", 0.0039, 0.2499, 0.3495], ["In", 0.2493, 0.0041, 0.3513], ["Ga", 0.9918, 0.7425, 0.3491], ["In", 0.2531, 0.5024, 0.3509], ["Ga", 0.5009, 0.2491, 0.3525], ["In", 0.7452, 0.9986, 0.3504], ["Ga", 0.5011, 0.7506, 0.3504], ["In", 0.74, 0.4925, 0.352], ["As", 0.1151, 0.125, 0.3065], ["As", 0.385, 0.375, 0.3065], ["As", 0.1151, 0.625, 0.3065], ["As", 0.385, 0.875, 0.3065], ["As", 0.6151, 0.125, 0.3065], ["As", 0.885, 0.375, 0.3065], ["As", 0.6151, 0.625, 0.3065], ["As", 0.885, 0.875, 0.3065], ["Ga", 0.0, 0.0, 0.2627], ["In", 0.25, 0.25, 0.2627], ["Ga", 0.0, 0.5, 0.2627], ["In", 0.25, 0.75, 0.2627], ["Ga", 0.5, 0.0, 0.2627], ["In", 0.75, 0.25, 0.2627], ["Ga", 0.5, 0.5, 0.2627], ["In", 0.75, 0.75, 0.2627], ["As", 0.1151, 0.375, 0.219], ["As", 0.385, 0.125, 0.219], ["As", 0.1151, 0.875, 0.219], ["As", 0.385, 0.625, 0.219], ["As", 0.6151, 0.375, 0.219], ["As", 0.885, 0.125, 0.219], ["As", 0.6151, 0.875, 0.219], ["As", 0.885, 0.625, 0.219], ["Ga", 0.0, 0.25, 0.1752], ["In", 0.25, 0.0, 0.1752], ["Ga", 0.0, 0.75, 0.1752], ["In", 0.25, 0.5, 0.1752], ["Ga", 0.5, 0.25, 0.1752], ["In", 0.75, 0.0, 0.1752], ["Ga", 0.5, 0.75, 0.1752], ["In", 0.75, 0.5, 0.1752], ["As", 0.1151, 0.125, 0.1314], ["As", 0.385, 0.375, 0.1314], ["As", 0.1151, 0.625, 0.1314], ["As", 0.385, 0.875, 0.1314], ["As", 0.6151, 0.125, 0.1314], ["As", 0.885, 0.375, 0.1314], ["As", 0.6151, 0.625, 0.1314], ["As", 0.885, 0.875, 0.1314], ["Ga", 0.9975, 0.0065, 0.0858], ["In", 0.2505, 0.2466, 0.0873], ["Ga", 0.0019, 0.4989, 0.0888], ["In", 0.2507, 0.7522, 0.086], ["Ga", 0.5014, 0.997, 0.0883], ["In", 0.755, 0.2462, 0.0867], ["Ga", 0.5015, 0.503, 0.0879], ["In", 0.7447, 0.7547, 0.0863], ["As", 0.1077, 0.3667, 0.0431], ["As", 0.3897, 0.1211, 0.0451], ["As", 0.125, 0.8942, 0.0421], ["As", 0.3895, 0.6239, 0.0426], ["As", 0.6251, 0.3838, 0.0445], ["As", 0.8783, 0.122, 0.0369], ["As", 0.6083, 0.8775, 0.0394], ["As", 0.8918, 0.6301, 0.0464], ["Ga", 0.9867, 0.2591, 0.9941], ["In", 0.2847, 0.9873, 0.9941], ["Ga", 0.0157, 0.7511, 0.0063], ["In", 0.242, 0.4955, 0.0044], ["Ga", 0.5147, 0.2479, 0.0064], ["In", 0.7108, 0.0264, 0.9932], ["Ga", 0.4864, 0.7591, 0.9944], ["In", 0.7831, 0.4873, 0.0029], ["Zn", 0.772, 0.0008, 0.8004], ["O", 0.5669, 0.4796, 0.9103], ["N", 0.7206, 0.2593, 0.5044], ["N", 0.2667, 0.3474, 0.7957], ["Zn", 0.4331, 0.1947, 0.9334], ["Zn", 0.4337, 0.4608, 0.9395], ["O", 0.168, 0.7165, 0.8941], ["Zn", 0.9943, 0.2771, 0.7514], ["Zn", 0.5569, 0.6389, 0.6486], ["O", 0.3791, 0.8652, 0.4605], ["O", 0.8297, 0.1336, 0.6178], ["O", 0.7502, 0.838, 0.713], ["Zn", 0.3798, 0.3478, 0.7539], ["N", 0.0194, 0.4935, 0.8912], ["Zn", 0.4872, 0.3836, 0.5134], ["N", 0.589, 0.1472, 0.9697], ["Zn", 0.1957, 0.4902, 0.8117], ["O", 0.1239, 0.9345, 0.6105], ["O", 0.0442, 0.0481, 0.6824], ["Zn", 0.8131, 0.7398, 0.8368], ["O", 0.1363, 0.6608, 0.9893], ["N", 0.7795, 0.5416, 0.539], ["O", 0.5642, 0.2055, 0.6306], ["N", 0.2884, 0.53, 0.9444], ["Zn", 0.5306, 0.0364, 0.762], ["Zn", 0.4783, 0.7675, 0.4889], ["O", 0.8522, 0.0056, 0.8569], ["Zn", 0.6758, 0.9069, 0.8955], ["O", 0.9523, 0.2763, 0.6961], ["Zr", 0.2733, 0.0188, 0.6004], ["Zr", 0.8386, 0.1865, 0.5492], ["O", 0.3568, 0.4942, 0.7243], ["Zn", 0.6813, 0.2207, 0.9346], ["N", 0.224, 0.9148, 0.7155], ["Zr", 0.9821, 0.0356, 0.6235], ["Zr", 0.1034, 0.1032, 0.521], ["O", 0.7032, 0.84, 0.8004], ["N", 0.9286, 0.459, 0.6314], ["Zr", 0.8729, 0.2905, 0.6454], ["Zn", 0.3095, 0.0041, 0.8214], ["Zn", 0.4693, 0.6316, 0.7286], ["Zr", 0.0243, 0.362, 0.5038], ["O", 0.7228, 0.3752, 0.6645], ["Zr", 0.2411, 0.6962, 0.9457], ["N", 0.8612, 0.6226, 0.7111], ["O", 0.1608, 0.2535, 0.4931], ["Zr", 0.7208, 0.7032, 0.7503], ["O", 0.0642, 0.2026, 0.951], ["N", 0.328, 0.7143, 0.7203], ["N", 0.2374, 0.9917, 0.5358], ["N", 0.1627, 0.9084, 0.7998], ["Zr", 0.3112, 0.4448, 0.6674], ["Zn", 0.1828, 0.2087, 0.7955], ["Zn", 0.2263, 0.5952, 0.742], ["Zn", 0.3485, 0.2894, 0.5691], ["N", 0.1206, 0.62, 0.7893], ["N", 0.6302, 0.9247, 0.6342], ["Zn", 0.3495, 0.995, 0.6913], ["Zn", 0.8585, 0.6798, 0.5514], ["Zn", 0.0888, 0.6198, 0.5206], ["Zr", 0.0311, 0.9853, 0.8367], ["O", 0.306, 0.6093, 0.645], ["O", 0.5133, 0.2464, 0.8829], ["O", 0.2988, 0.4261, 0.596], ["Zn", 0.4255, 0.5811, 0.8448], ["O", 0.9771, 0.0623, 0.5606], ["O", 0.4929, 0.6955, 0.601], ["Zn", 0.179, 0.4582, 0.9035], ["N", 0.7728, 0.7727, 0.8917], ["N", 0.4312, 0.9243, 0.7873], ["O", 0.4205, 0.3229, 0.9703], ["Zr", 0.075, 0.9891, 0.7391], ["O", 0.0603, 0.9834, 0.4804], ["Zr", 0.8716, 0.4354, 0.9127], ["O", 0.4322, 0.9965, 0.5803], ["O", 0.9614, 0.8068, 0.9596], ["Zn", 0.6568, 0.0729, 0.6107], ["O", 0.5203, 0.4605, 0.5651], ["Zn", 0.6334, 0.253, 0.7747], ["O", 0.9427, 0.4068, 0.777], ["Zn", 0.6016, 0.1533, 0.5142], ["N", 0.6354, 0.7602, 0.4988], ["Zn", 0.3178, 0.5642, 0.4889], ["Zr", 0.3516, 0.601, 0.5838], ["O", 0.7054, 0.3598, 0.8101], ["O", 0.2757, 0.1133, 0.6527], ["O", 0.8707, 0.8797, 0.464], ["O", 0.8331, 0.695, 0.6367], ["O", 0.5176, 0.0329, 0.4885], ["O", 0.0747, 0.7218, 0.6538], ["Zr", 0.3553, 0.3193, 0.8483], ["Zn", 0.8168, 0.1445, 0.8754], ["O", 0.0456, 0.9929, 0.8999], ["O", 0.4874, 0.4256, 0.8321], ["O", 0.3711, 0.1494, 0.8304], ["O", 0.78, 0.9848, 0.9364], ["Zr", 0.9051, 0.8838, 0.9135], ["Zn", 0.4915, 0.8701, 0.6127], ["N", 0.8402, 0.6363, 0.7924], ["O", 0.2076, 0.1993, 0.5752], ["N", 0.3757, 0.4223, 0.47], ["Zn", 0.0391, 0.5497, 0.6597], ["O", 0.7839, 0.5532, 0.9456], ["O", 0.3396, 0.8806, 0.6405], ["Zr", 0.6611, 0.6372, 0.9103], ["O", 0.4725, 0.3975, 0.6543], ["Zr", 0.5352, 0.8102, 0.8203], ["Zr", 0.4716, 0.212, 0.6836], ["Zn", 0.5899, 0.4349, 0.7066], ["Zn", 0.6254, 0.9418, 0.6899], ["O", 0.945, 0.1921, 0.4972], ["O", 0.1221, 0.464, 0.5463], ["N", 0.3637, 0.8295, 0.9624], ["Zn", 0.0286, 0.6444, 0.8724], ["O", 0.0024, 0.8178, 0.7354], ["N", 0.6177, 0.598, 0.6996], ["N", 0.0034, 0.7439, 0.5456], ["O", 0.9422, 0.0074, 0.7847], ["N", 0.5351, 0.3022, 0.7325], ["Zn", 0.2355, 0.774, 0.8473], ["O", 0.5441, 0.6842, 0.8643], ["Zn", 0.0527, 0.7711, 0.7923], ["N", 0.5373, 0.9496, 0.8732], ["Zn", 0.0802, 0.7756, 0.5959], ["Zn", 0.8052, 0.4838, 0.8103], ["O", 0.2896, 0.496, 0.86], ["N", 0.1153, 0.1657, 0.7455], ["Zr", 0.6208, 0.6188, 0.5468], ["O", 0.3103, 0.2793, 0.6985], ["O", 0.7028, 0.0478, 0.5506], ["Zn", 0.865, 0.4517, 0.5761], ["Zr", 0.1418, 0.207, 0.6831], ["Zr", 0.1579, 0.1406, 0.9087], ["O", 0.7572, 0.5061, 0.8706], ["N", 0.5013, 0.0483, 0.7054], ["O", 0.063, 0.5194, 0.4749], ["Zr", 0.7851, 0.5487, 0.6611], ["O", 0.7475, 0.3134, 0.5858], ["O", 0.5943, 0.5037, 0.4858], ["Zr", 0.6061, 0.3736, 0.6107], ["Zr", 0.9757, 0.5593, 0.7552], ["Zn", 0.6752, 0.8953, 0.5313], ["O", 0.2216, 0.6997, 0.49], ["O", 0.3608, 0.7205, 0.8156], ["Zn", 0.3928, 0.0489, 0.5252], ["Zr", 0.3017, 0.8303, 0.7658], ["O", 0.2358, 0.7175, 0.5739], ["O", 0.0396, 0.2089, 0.6292], ["N", 0.6416, 0.1038, 0.7976], ["Zr", 0.2404, 0.777, 0.6732], ["O", 0.9834, 0.7991, 0.8496], ["O", 0.579, 0.6998, 0.9562], ["O", 0.1582, 0.3722, 0.6535], ["O", 0.1005, 0.5326, 0.7111], ["Zr", 0.6282, 0.3775, 0.8638], ["O", 0.1193, 0.1325, 0.8444], ["O", 0.8914, 0.368, 0.9719], ["O", 0.2895, 0.9155, 0.8718], ["N", 0.3104, 0.0778, 0.936], ["O", 0.4261, 0.6419, 0.5271], ["Zn", 0.5368, 0.0995, 0.844], ["Zn", 0.2406, 0.8295, 0.5274], ["Zn", 0.7495, 0.8293, 0.6187], ["O", 0.5604, 0.6891, 0.7741], ["Zr", 0.9088, 0.7824, 0.6856], ["Zr", 0.1156, 0.3466, 0.5934], ["O", 0.4548, 0.2264, 0.5349], ["O", 0.6618, 0.5436, 0.6147], ["O", 0.7189, 0.7632, 0.5677], ["O", 0.8915, 0.905, 0.6418], ["Zn", 0.9761, 0.8592, 0.5084], ["N", 0.9647, 0.3165, 0.5602], ["Zn", 0.7397, 0.4262, 0.5002], ["N", 0.7727, 0.281, 0.8953], ["O", 0.8855, 0.3964, 0.4614], ["O", 0.2381, 0.29, 0.8937], ["Zr", 0.4006, 0.9404, 0.9121]]}, "structure_after_r2scan": {"lattice_angstrom": [[11.782, 0.0, 0.0], [0.0, 11.782, 0.0], [0.0, 0.0, 33.63]], "sites_fractional": [["Ga", 0.9755, 0.965, 0.4342], ["In", 0.2701, 0.294, 0.4439], ["Ga", 0.9755, 0.4944, 0.43], ["In", 0.2556, 0.7597, 0.432], ["Ga", 0.4733, 0.9811, 0.4385], ["In", 0.8039, 0.2307, 0.4505], ["Ga", 0.5063, 0.4732, 0.4388], ["In", 0.736, 0.7672, 0.4468], ["As", 0.113, 0.3737, 0.3931], ["As", 0.3756, 0.133, 0.3998], ["As", 0.1083, 0.865, 0.3902], ["As", 0.3975, 0.6208, 0.3957], ["As", 0.6272, 0.3486, 0.3986], ["As", 0.8918, 0.1171, 0.3937], ["As", 0.6095, 0.8774, 0.3948], ["As", 0.8635, 0.6357, 0.3963], ["Ga", 0.0035, 0.2492, 0.3495], ["In", 0.2497, 0.004, 0.3519], ["Ga", 0.9911, 0.7411, 0.3491], ["In", 0.2523, 0.5016, 0.3513], ["Ga", 0.5009, 0.2489, 0.3523], ["In", 0.7463, 0.9991, 0.3508], ["Ga", 0.5008, 0.7501, 0.3502], ["In", 0.74, 0.4919, 0.3528], ["As", 0.1151, 0.125, 0.3065], ["As", 0.385, 0.375, 0.3065], ["As", 0.1151, 0.625, 0.3065], ["As", 0.385, 0.875, 0.3065], ["As", 0.6151, 0.125, 0.3065], ["As", 0.885, 0.375, 0.3065], ["As", 0.6151, 0.625, 0.3065], ["As", 0.885, 0.875, 0.3065], ["Ga", 0.0, 0.0, 0.2627], ["In", 0.25, 0.25, 0.2627], ["Ga", 0.0, 0.5, 0.2627], ["In", 0.25, 0.75, 0.2627], ["Ga", 0.5, 0.0, 0.2627], ["In", 0.75, 0.25, 0.2627], ["Ga", 0.5, 0.5, 0.2627], ["In", 0.75, 0.75, 0.2627], ["As", 0.1151, 0.375, 0.219], ["As", 0.385, 0.125, 0.219], ["As", 0.1151, 0.875, 0.219], ["As", 0.385, 0.625, 0.219], ["As", 0.6151, 0.375, 0.219], ["As", 0.885, 0.125, 0.219], ["As", 0.6151, 0.875, 0.219], ["As", 0.885, 0.625, 0.219], ["Ga", 0.0, 0.25, 0.1752], ["In", 0.25, 0.0, 0.1752], ["Ga", 0.0, 0.75, 0.1752], ["In", 0.25, 0.5, 0.1752], ["Ga", 0.5, 0.25, 0.1752], ["In", 0.75, 0.0, 0.1752], ["Ga", 0.5, 0.75, 0.1752], ["In", 0.75, 0.5, 0.1752], ["As", 0.1151, 0.125, 0.1314], ["As", 0.385, 0.375, 0.1314], ["As", 0.1151, 0.625, 0.1314], ["As", 0.385, 0.875, 0.1314], ["As", 0.6151, 0.125, 0.1314], ["As", 0.885, 0.375, 0.1314], ["As", 0.6151, 0.625, 0.1314], ["As", 0.885, 0.875, 0.1314], ["Ga", 0.9991, 0.0049, 0.0856], ["In", 0.2498, 0.2471, 0.0869], ["Ga", 0.0018, 0.4988, 0.0885], ["In", 0.2509, 0.7517, 0.0859], ["Ga", 0.5017, 0.9969, 0.0881], ["In", 0.7564, 0.245, 0.0864], ["Ga", 0.5023, 0.5021, 0.0881], ["In", 0.7449, 0.7545, 0.0862], ["As", 0.1058, 0.3655, 0.0428], ["As", 0.3895, 0.1206, 0.0454], ["As", 0.126, 0.8926, 0.0418], ["As", 0.3898, 0.6223, 0.0432], ["As", 0.6266, 0.3844, 0.0452], ["As", 0.8803, 0.1192, 0.0371], ["As", 0.6065, 0.8751, 0.0397], ["As", 0.8917, 0.6298, 0.0464], ["Ga", 0.9872, 0.256, 0.9932], ["In", 0.2872, 0.9849, 0.9939], ["Ga", 0.0172, 0.748, 0.0059], ["In", 0.2413, 0.4955, 0.0052], ["Ga", 0.5172, 0.2469, 0.0074], ["In", 0.7116, 0.0233, 0.9939], ["Ga", 0.4844, 0.7565, 0.9939], ["In", 0.7843, 0.4855, 0.0027], ["Zn", 0.7758, 0.9968, 0.8005], ["O", 0.5715, 0.4768, 0.9125], ["N", 0.7208, 0.2559, 0.5045], ["N", 0.2694, 0.3445, 0.7957], ["Zn", 0.4366, 0.193, 0.9343], ["Zn", 0.4363, 0.4597, 0.9404], ["O", 0.1741, 0.7121, 0.8934], ["Zn", 0.9917, 0.2705, 0.7514], ["Zn", 0.5601, 0.6381, 0.6482], ["O", 0.3816, 0.8615, 0.4586], ["O", 0.83, 0.1288, 0.6182], ["O", 0.7532, 0.8344, 0.7125], ["Zn", 0.3824, 0.3434, 0.7538], ["N", 0.0229, 0.492, 0.8916], ["Zn", 0.4873, 0.3822, 0.5134], ["N", 0.5943, 0.1475, 0.9714], ["Zn", 0.1986, 0.4887, 0.8123], ["O", 0.1231, 0.928, 0.6104], ["O", 0.0436, 0.0445, 0.6823], ["Zn", 0.8153, 0.7362, 0.8368], ["O", 0.1368, 0.6557, 0.99], ["N", 0.7776, 0.5387, 0.5391], ["O", 0.5692, 0.2029, 0.6309], ["N", 0.2896, 0.5263, 0.9453], ["Zn", 0.5353, 0.0331, 0.7624], ["Zn", 0.4774, 0.7628, 0.4888], ["O", 0.8544, 0.0035, 0.8575], ["Zn", 0.6759, 0.9039, 0.8958], ["O", 0.9499, 0.2712, 0.6963], ["Zr", 0.273, 0.0109, 0.6003], ["Zr", 0.838, 0.1827, 0.5494], ["O", 0.358, 0.4886, 0.7235], ["Zn", 0.6897, 0.221, 0.9369], ["N", 0.2264, 0.912, 0.7153], ["Zr", 0.9818, 0.0313, 0.6236], ["Zr", 0.1039, 0.0991, 0.5216], ["O", 0.7046, 0.8363, 0.7999], ["N", 0.9322, 0.4534, 0.6308], ["Zr", 0.8727, 0.2859, 0.6456], ["Zn", 0.3138, 0.0027, 0.8206], ["Zn", 0.4707, 0.6283, 0.7275], ["Zr", 0.0258, 0.3567, 0.5032], ["O", 0.7252, 0.3727, 0.6646], ["Zr", 0.241, 0.6918, 0.9458], ["N", 0.8635, 0.6191, 0.7108], ["O", 0.1604, 0.2477, 0.4918], ["Zr", 0.7227, 0.7018, 0.7501], ["O", 0.0675, 0.1988, 0.9511], ["N", 0.3279, 0.7091, 0.7208], ["N", 0.2359, 0.9846, 0.5355], ["N", 0.1648, 0.9024, 0.8004], ["Zr", 0.3151, 0.439, 0.6672], ["Zn", 0.1813, 0.2079, 0.7953], ["Zn", 0.2268, 0.5889, 0.7421], ["Zn", 0.3447, 0.2843, 0.5669], ["N", 0.1189, 0.6151, 0.7894], ["N", 0.6298, 0.9189, 0.6343], ["Zn", 0.3506, 0.9947, 0.6906], ["Zn", 0.8576, 0.6775, 0.5521], ["Zn", 0.0866, 0.614, 0.5208], ["Zr", 0.0329, 0.9821, 0.8369], ["O", 0.3097, 0.6036, 0.6447], ["O", 0.5164, 0.2431, 0.8837], ["O", 0.2993, 0.4201, 0.5954], ["Zn", 0.4248, 0.5796, 0.8456], ["O", 0.9762, 0.0575, 0.5604], ["O", 0.495, 0.69, 0.5999], ["Zn", 0.1817, 0.4535, 0.9039], ["N", 0.7743, 0.7709, 0.8915], ["N", 0.4339, 0.9216, 0.7873], ["O", 0.4234, 0.3218, 0.9716], ["Zr", 0.0753, 0.986, 0.7386], ["O", 0.0612, 0.9798, 0.4801], ["Zr", 0.8741, 0.4364, 0.9126], ["O", 0.4317, 0.9924, 0.5796], ["O", 0.9657, 0.8039, 0.959], ["Zn", 0.6579, 0.0673, 0.6111], ["O", 0.5213, 0.457, 0.5652], ["Zn", 0.6365, 0.2501, 0.776], ["O", 0.9389, 0.4005, 0.7769], ["Zn", 0.6003, 0.1505, 0.5145], ["N", 0.635, 0.7582, 0.4987], ["Zn", 0.3143, 0.5605, 0.4888], ["Zr", 0.3532, 0.5946, 0.5837], ["O", 0.7065, 0.3569, 0.812], ["O", 0.2677, 0.1055, 0.6518], ["O", 0.8715, 0.8762, 0.4631], ["O", 0.8392, 0.6903, 0.6356], ["O", 0.5185, 0.0284, 0.4883], ["O", 0.078, 0.7169, 0.6544], ["Zr", 0.3578, 0.3155, 0.8485], ["Zn", 0.8184, 0.1445, 0.8747], ["O", 0.0466, 0.9911, 0.9002], ["O", 0.4893, 0.4237, 0.8336], ["O", 0.3751, 0.1476, 0.8307], ["O", 0.7797, 0.9799, 0.9376], ["Zr", 0.906, 0.8828, 0.9134], ["Zn", 0.4921, 0.8649, 0.6118], ["N", 0.8413, 0.633, 0.7923], ["O", 0.2047, 0.1951, 0.5738], ["N", 0.3754, 0.4205, 0.4694], ["Zn", 0.0424, 0.5419, 0.6599], ["O", 0.7869, 0.5541, 0.9463], ["O", 0.3409, 0.8748, 0.6398], ["Zr", 0.6634, 0.6368, 0.9108], ["O", 0.4778, 0.3956, 0.6546], ["Zr", 0.5368, 0.8042, 0.8197], ["Zr", 0.4807, 0.2112, 0.6847], ["Zn", 0.5942, 0.4351, 0.7076], ["Zn", 0.6254, 0.9373, 0.69], ["O", 0.9444, 0.1878, 0.4969], ["O", 0.1229, 0.4583, 0.5456], ["N", 0.3624, 0.8265, 0.9624], ["Zn", 0.0322, 0.643, 0.8717], ["O", 0.0032, 0.8171, 0.7351], ["N", 0.6213, 0.5971, 0.6994], ["N", 0.0041, 0.7408, 0.5453], ["O", 0.9454, 0.0041, 0.7848], ["N", 0.5407, 0.3014, 0.7332], ["Zn", 0.2345, 0.7793, 0.8466], ["O", 0.5455, 0.681, 0.8647], ["Zn", 0.0535, 0.7675, 0.7913], ["N", 0.5366, 0.9453, 0.8734], ["Zn", 0.0791, 0.7686, 0.5962], ["Zn", 0.8058, 0.4812, 0.8109], ["O", 0.2914, 0.4918, 0.8606], ["N", 0.116, 0.163, 0.7451], ["Zr", 0.6214, 0.6176, 0.5471], ["O", 0.316, 0.2718, 0.6971], ["O", 0.7022, 0.045, 0.5507], ["Zn", 0.867, 0.4483, 0.5755], ["Zr", 0.1432, 0.203, 0.6825], ["Zr", 0.1609, 0.1363, 0.9084], ["O", 0.7591, 0.5056, 0.8712], ["N", 0.5035, 0.0464, 0.7055], ["O", 0.0638, 0.5144, 0.4746], ["Zr", 0.7886, 0.5456, 0.6605], ["O", 0.7504, 0.3105, 0.586], ["O", 0.5937, 0.5007, 0.4851], ["Zr", 0.6084, 0.3714, 0.6107], ["Zr", 0.976, 0.5523, 0.7556], ["Zn", 0.6743, 0.8932, 0.5314], ["O", 0.2195, 0.6967, 0.4894], ["O", 0.3623, 0.7198, 0.8165], ["Zn", 0.3914, 0.0393, 0.5242], ["Zr", 0.3036, 0.8284, 0.7652], ["O", 0.2345, 0.7084, 0.5736], ["O", 0.0394, 0.206, 0.6292], ["N", 0.6461, 0.1004, 0.7984], ["Zr", 0.2425, 0.7723, 0.6731], ["O", 0.9858, 0.7978, 0.8502], ["O", 0.581, 0.7007, 0.9566], ["O", 0.16, 0.3687, 0.6539], ["O", 0.0995, 0.5265, 0.7119], ["Zr", 0.629, 0.3756, 0.8653], ["O", 0.1206, 0.1296, 0.8443], ["O", 0.8901, 0.365, 0.9723], ["O", 0.2864, 0.9206, 0.8722], ["N", 0.3141, 0.0765, 0.937], ["O", 0.4249, 0.6387, 0.5264], ["Zn", 0.541, 0.0958, 0.8449], ["Zn", 0.2347, 0.8219, 0.5287], ["Zn", 0.7505, 0.8242, 0.6195], ["O", 0.5615, 0.686, 0.7737], ["Zr", 0.9122, 0.7775, 0.6854], ["Zr", 0.1149, 0.3426, 0.5936], ["O", 0.4525, 0.2233, 0.533], ["O", 0.6641, 0.5411, 0.6147], ["O", 0.7172, 0.761, 0.568], ["O", 0.8925, 0.9002, 0.6416], ["Zn", 0.9769, 0.8574, 0.5081], ["N", 0.9656, 0.3115, 0.5596], ["Zn", 0.7386, 0.4235, 0.5], ["N", 0.777, 0.2804, 0.8962], ["O", 0.8861, 0.3922, 0.4609], ["O", 0.2404, 0.2864, 0.8937], ["Zr", 0.3999, 0.9374, 0.9119]]}, "definitions": "The barrier for holes is the channel's valence edge less the insulator's, and that for electrons is the insulator's conduction edge less the channel's. By our own rule, the glass's valence edge passes over one filled level for every 20 anions, which in oxides usually puts it 0.2 to 0.7 eV under the highest, and with nitrogen can put it further. Its conduction edge passes over up to as many empty levels that are spread over fewer than ten atoms.", "run_times": ["r²SCAN and HSE06 on the channel's crystal in our DFT code (8 atoms): 279 s on 16 vCPUs (AMD EPYC).", "melt, quench and vibrations of the glass with PET-MAD, 6 runs (122 atoms): 2,447 to 2,571 s each on 4 vCPUs (AMD EPYC).", "r²SCAN relaxation of the glass in our DFT code, 6 runs (122 atoms): 163 to 595 s each on 16 vCPUs (AMD EPYC, Intel Xeon).", "levels of the glass in our DFT code, once with HSE06 and twice with dielectric-dependent PBE0, 6 runs (122 atoms): 713 to 1,082 s each on 16 vCPUs (Intel Xeon).", "melt and quench of the insulator on the channel with PET-MAD, 10 runs (265 atoms): 601 to 1,542 s each on 16 vCPUs (AMD EPYC, Intel Xeon).", "r²SCAN relaxation of the stack in our DFT code, 10 runs (265 atoms): 238 to 955 s each on 16 vCPUs (AMD EPYC, Intel Xeon)."]}